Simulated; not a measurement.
{"formula": "SrCuScTe2S", "space_group": "Cmcm", "property": "refractive index and optical absorption", "method": {"name": "r²SCAN by independent particles, moved to HSE06's gap, without excitons, local fields, phonons or spin–orbit coupling", "program": "dft", "known_error": "In our tests on 54 crystals with direct gaps over 1.2 eV, it missed the refractive index measured below the gap by 3% on average, while Abbe numbers were about a quarter too high, and absorption near the edge was often only half the measured."}, "notes": ["If p, d or f levels of Te form a band edge, spin–orbit coupling mixes them, which can brighten a weak or forbidden transition, though not one that parity forbids, and can shrink the spread between polarisations.", "The onsets share the error of HSE06's gap. In our tests on 80 compounds of Cu or Ag, HSE06 missed the measured gap by 0.35 eV on average, and was usually too narrow.", "The remaining notes are on the crystal's structure and ground state.", "r²SCAN puts Cu's and Ag's filled d levels too high, so such a compound's gap is typically 0.6 to 1.1 eV too narrow, and can close."], "caution": "Some of these results are doubtful; see the notes after them.", "values": {"refractive_index_at_long_wavelengths": 2.92, "electronic_permittivity": 8.5, "refractive_index_at_589_nm": 3.37, "refractive_index_at_589_nm_by_polarisation": {"along a": 3.47, "along b": 3.36, "along c": 3.3}, "birefringence_at_long_wavelengths": 0.162, "birefringence_at_589_nm": 0.172, "abbe_number": null, "onset_of_direct_absorption_at_1_per_μm_eV": 1.57, "onset_above_band_gap_eV": 0.52, "onset_of_direct_absorption_at_10_per_μm_eV": 2.44, "direct_absorption_at_589_nm_per_μm": 7.4, "efficiency_of_an_ideal_solar_cell_0.5_μm_thick_by_direct_absorption_percent": 18.3}, "structure": {"cell": {"a": 4.111, "b": 14.204, "c": 10.253}, "sites": [["Sr", "4c", 0, 0.2769, 0.25], ["Cu", "4c", 0, 0.5184, 0.25], ["Sc", "4a", 0, 0, 0], ["Te", "8f", 0, 0.3602, 0.5586], ["S", "4c", 0, 0.9373, 0.25]], "relaxed_in": "r²SCAN", "starting_structure": "a calculated one from the Open Quantum Materials Database"}, "ground_state": {"method": "r²SCAN", "program": "dft", "energy_above_hull_meV_per_atom": 45, "magnetic_order": "none"}, "notes_on_the_results": {"notes": ["Every transition is moved up by 0.60 eV, which makes the least direct gap 1.51 eV, as in HSE06. The band gap in HSE06 is 1.05 eV, and without phonons nothing is absorbed between the two.", "The transition across r²SCAN's least direct gap, at Γ, is weak: its Kane energy 2|p|²/m is 0.27 eV, as a mean over polarisations (0.81 along a, 0.00 along b and 0.00 along c). The first transition at that point whose mean Kane energy is 1 eV or more lies 0.60 eV higher.", "Some polarisation reaches 1 per μm at 1.52 eV, and at 2.25 eV all of them do, a spread of 0.73 eV. By axis, it is first reached at 1.52 eV along a, 1.77 eV along b and 2.25 eV along c.", "Up to 9 eV, the mean ε₂, smoothed, has peaks of 9.5 at 3.0 eV and 9.5 at 5.5 eV.", "Light of 589 nm lies above the direct gap, so the index there is the real part of a complex one, which we haven't tested and which can change fast with the wavelength. The mean index rises by 0.2668 from 656 to 486 nm, for an Abbe number of 8.9, which doesn't count, since the crystal absorbs at or near those wavelengths.", "Sunlight (AM1.5G) offers 45.5 mA/cm² above the band gap of 1.05 eV, of which a film 500 nm thick on a mirror, with no reflection at its front, absorbs 26.6 by direct transitions. With only the radiative loss of a perfect absorber with that gap, a film's efficiency would be 18.3%. With so indirect a gap a real film also absorbs with a phonon's help, as silicon does, and could be far more efficient.", "Spin–orbit coupling, which is left out, narrows the least direct gap by 0.15 eV, and may move the onsets by as much."]}, "run_times": {"this_property": ["HSE06 single point with band energies (12 atoms, 81 k-points, bands at 5 k-points): 46 s on 16 vCPUs (AMD EPYC).", "HSE06 single point (12 atoms, 81 k-points): 2.6 min on 16 vCPUs (AMD EPYC).", "r²SCAN single point with independent-particle optics, 2 runs (12 atoms, 120 k-points): 35 s (1 k-point for the optics, 39 empty bands) and 12 min (75 empty bands) on 4 vCPUs (AMD EPYC).", "Together these used 1.8 vCPU-hours."]}}